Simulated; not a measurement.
{"formula": "Ag3AsSe3", "space_group": "R3c", "property": "elastic stiffness", "method": {"name": "r²SCAN, from the stresses under small strains with the atoms relaxed, at 0 K", "program": "dft", "known_error": "In our tests of r²SCAN on semiconductors and insulators without moments, the bulk modulus was typically 6% from the measured one (167 crystals), and the shear modulus 4%, mostly too high (57)."}, "notes": ["The remaining notes are on the crystal's structure and ground state.", "A real form can lie above another if it is made at high pressure or temperature. DFT can also misrank two forms, as r²SCAN puts rutile above anatase, and hcp Co above bcc.", "r²SCAN puts Cu's and Ag's filled d levels too high, so such a compound's gap is typically 0.6 to 1.1 eV too narrow, and can close."], "caution": "Some of these results are doubtful; see the notes after them.", "values": {"bulk_modulus_GPa": null, "shear_modulus_GPa": null, "young_modulus_GPa": null, "poisson_ratio": null, "elastically_stable": null, "elastic_constants_GPa": null, "density_g_per_cm3": 6.29}, "structure": {"cell": {"a": 11.389, "c": 8.957}, "sites": [["Ag", "18b", 0.0306, 0.4071, 0], ["As", "6a", 0, 0, 0.1219], ["Se", "18b", 0.2132, 0.4517, 0.6569]], "relaxed_in": "r²SCAN", "starting_structure": "a measured one from the Crystallography Open Database"}, "ground_state": {"method": "r²SCAN", "program": "dft", "energy_above_hull_meV_per_atom": 18, "magnetic_order": "none"}, "notes_on_the_results": {"notes": ["A strain of about 1% moves atoms by up to 0.82 Å, and that cell ends about 6 meV per atom below the relaxed crystal. So the crystal is unstable, or only a small barrier keeps it from a lower structure, and there are no reliable elastic constants. Atoms of the site Ag move furthest, one of them roughly along [102], under the strain ε₃ = +1%, ε₄ = +0.8%, ε₅ = −1.3% (x along a and y in the plane of a and b).", "A linear fit to the stresses all the same gives, in GPa, C₁₁ = 29.3, C₁₂ = 42.1, C₁₃ = 29.5, C₃₃ = 25.5, C₄₄ = −12.9, C₁₄ = −18.3 (atoms relaxed under strains of about 1%, x along a and y in the plane of a and b). By those the crystal would be mechanically unstable. These numbers may be far off, and don't count as results.", "That fit includes the lower structure's stress, so its numbers aren't this crystal's.", "The remaining notes are on the crystal's structure and ground state.", "The crystal lies 18 meV per atom above another structure of this formula, in space group Pnma."]}, "run_times": {"this_property": ["r²SCAN relaxation in a fixed cell for the elastic constants, 4 runs (14 atoms, 4×4×4 k-mesh): from 2.9 min (13 steps) to 7.1 min (11 steps) on 4 vCPUs, summing to 20 min."]}}